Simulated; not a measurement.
{"formula": "Co3Pt", "space_group": "I4/mmm", "property": "electric field gradients and quadrupole couplings", "method": {"name": "r²SCAN", "program": "dft", "known_error": "In our tests on 74 crystals, none a known magnet or with a U, 83 quadrupole couplings lay typically 10% from the measured ones, but small ones can be far off, and in four salts with nearly degenerate d orbitals Fe's Mössbauer splittings were mostly 1.6 to 3 times too large."}, "notes": ["Spin–orbit coupling is left out, which can move the gradients at and beside Pt. In our tests it moved some heavy elements' by next to nothing, and Bi's in Bi₂Se₃ by over half.", "The gradients are those of the magnetic state, whose order, uneven filling of the orbitals or slight distortion can give a site a gradient or an asymmetry that the structure's symmetry forbids.", "The remaining notes are on the crystal's structure and ground state.", "r²SCAN puts the magnetic metals Cr, Fe and Co too low in energy beside many of their compounds, so one that has been made can seem unstable, most of all where that element is among its competing phases.", "r²SCAN can give a metal moments that are too large, or that the real one lacks, and can choose the wrong order."], "caution": "Some of these results are doubtful; see the notes after them.", "structure": {"cell": {"a": 3.66, "c": 7.257}, "sites": [["Co", "2a", 0, 0, 0], ["Co", "4d", 0, 0.5, 0.25], ["Pt", "2b", 0, 0, 0.5]], "relaxed_in": "r²SCAN", "starting_structure": "a calculated one from the Alexandria database"}, "values": {"sites": null}, "ground_state": {"method": "r²SCAN", "program": "dft", "energy_above_hull_meV_per_atom": 51, "magnetic_order": "ferromagnetic"}, "notes_on_the_results": {"notes": ["The gradients are for atoms at rest. Vzz is the tensor's principal value of largest size, in 10²¹ V/m², and η its asymmetry. A site's number counts its element's sites in the structure's order. None is given as a value, since a gradient at Pt didn't settle.", "The gradient at Pt didn't settle, since its Vzz of about +0.15 changes by 0.07 on a coarser mesh of k-points.", "Vzz at other sites: Co1 +2.93, Co2 −0.90.", "At another element's site that isn't called unsure, a coarser mesh of k-points may change the gradient by up to a quarter, or by 0.04 × 10²¹ V/m² where it is small.", "The remaining notes are on the crystal's structure and ground state.", "The crystal lies 51 meV per atom above another structure of this formula, one from the Materials Project in space group P6_3/mmc."]}, "run_times": {"this_property": ["r²SCAN single point with electric field gradients, 2 runs (4 atoms, spin-polarised, 800 eV cutoff): 90 s (8,192 k-points) and 3.2 min (21,296 k-points) on 16 vCPUs (AMD EPYC)."]}}